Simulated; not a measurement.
{"formula": "LiPrW2O8", "space_group": "P-1", "property": "Bader charges", "method": {"name": "r²SCAN, with Bader's analysis of the density", "program": "our DFT code", "known_error": "In our tests on ten compounds of lanthanides with 4f in the core, our DFT code's charge on the lanthanide was 0.03 to 0.08 e higher than VASP's, and no other element's differed by more."}, "notes": ["Sites are numbered by element in the order of the structure's list, and are given only where an element's atoms differ by 0.05 e or more.", "A Bader charge is not an oxidation state: in a salt it's usually smaller, and in an alloy it also counts how the atoms share the space.", "Our own script averages the atoms' charges, and gives any maximum of the density on a bond between two like atoms of a non-metal or metalloid to those atoms.", "The values leave out spin–orbit coupling.", "The remaining notes are on the crystal's structure and ground state.", "Pr is calculated as trivalent, with its 4f electrons held in the core, so their moment and levels are left out. Its PAW file is pslibrary's, regenerated with an added f projector that was set by agreement with VASP.", "Pr's filled 4f level can really lie above the anions' bands, and narrow the gap greatly.", "The gap in r²SCAN is usually too narrow, unless a real 4f level lies inside it.", "The ground state's values with spin–orbit coupling are our DFT code's without it, plus the changes that VASP finds in r²SCAN, since our DFT code can't add it with our PAW files that hold 4f electrons in the core."], "caution": "The crystal's structure or ground state is in some doubt; see the notes after the results.", "values": {"mean_charges_e": {"Li": 0.91, "Pr": 2.36, "W": 3.08, "O": -1.18}, "charges_of_unlike_sites_e": {"O1": -1.16, "O2": -1.24, "O3": -1.18, "O4": -1.15, "O5": -1.05, "O6": -1.21, "O7": -1.15, "O8": -1.31}, "mean_basin_volumes_Å3": {"Li": 3.6, "Pr": 16.7, "W": 9.1, "O": 14.9}}, "structure": {"cell": {"a": 7.102, "b": 7.376, "c": 7.535, "alpha": 114.26, "beta": 115.34, "gamma": 91.09}, "sites": [["Li", "2i", 0.2537, 0.1717, 0.0007], ["Pr", "2i", 0.1816, 0.7873, 0.4583], ["W", "2i", 0.2568, 0.7944, 0.0261], ["W", "2i", 0.3565, 0.401, 0.7154], ["O", "2i", 0.0409, 0.8047, 0.0912], ["O", "2i", 0.1397, 0.4935, 0.8057], ["O", "2i", 0.181, 0.1476, 0.5695], ["O", "2i", 0.1805, 0.8658, 0.8098], ["O", "2i", 0.2923, 0.4895, 0.5185], ["O", "2i", 0.3861, 0.6699, 0.2571], ["O", "2i", 0.4448, 0.0324, 0.2471], ["O", "2i", 0.4848, 0.3275, 0.0125]], "relaxed_in": "r²SCAN", "starting_structure": "a measured one from the Crystallography Open Database"}, "ground_state": {"method": "r²SCAN", "program": "our DFT code", "energy_above_hull_meV_per_atom": 0, "magnetic_order_without_4f_moments": "none"}, "notes_on_the_results": {"notes": ["The remaining notes are on the crystal's structure and ground state.", "Learned potentials relaxed some other structures of this formula and put them higher, and DFT didn't calculate them, so one may still be lower."]}, "run_times": {"this_property": ["Our DFT code, r²SCAN single point with Bader charges (24 atoms, 144 k-points): 29 s on 16 vCPUs (AMD EPYC)."]}}